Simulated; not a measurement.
{"formula": "Rb3CaCr2Br9", "space_group": "P-3m1", "property": "relaxed structure and formation energy", "method": {"name": "r²SCAN+U+rVV10 (U = 1 eV on Cr)", "program": "dft", "known_error": "On oxides and halides with a U in our tests, it missed measured formation enthalpies by 0.03 eV per atom and volumes by 2% on average. Its competing phases and elements may have used any of our builds. Put on one zero, their energies agreed within 0.13 meV per atom in nine of ten, but about one magnetic run in fifty ended in another state."}, "notes": ["A learned potential took the relaxation's first steps, and DFT finished it. No distortion of lower symmetry was looked for, except any that an order of spins or orbitals brings, so the crystal may be unstable against one.", "The hull is built from a list of measured and predicted phases of these elements, in the same method. Most of those were relaxed by a learned potential and then loosely by DFT, which in a few left the potential's cell as it was.", "The energies of the metals with a U, and of O₂, F₂ and Cl₂, each have a shift that is fitted to measured formation enthalpies.", "A label such as Rb1 counts that element's sites, in the structure's order.", "The formation energy is relative to bcc Rb, fcc Ca, Cr's fitted energy and solid Br₂.", "Our list of phases has no other structure of this formula, so none was compared.", "r²SCAN+U+rVV10 can choose the wrong magnetic order, or give one to a crystal that really has none."], "caution": "Some of these results are doubtful; see the notes after them.", "values": {"formation_energy_eV_per_atom": -1.633, "energy_above_hull_meV_per_atom": 41, "band_gap_eV": 0.0, "states_at_fermi_level_per_eV_per_atom": 0.07, "unenhanced_sommerfeld_coefficient_mJ_per_K2_per_mol_of_atoms": 0.17, "density_g_per_cm3": 4.0, "volume_Å3_per_atom": 30.97, "magnetic_order": "ferromagnetic", "kind_of_order_is_decided_in_this_method": false, "net_moment_μB_per_formula_unit": 8.0, "dimensions_of_bonding": 3, "is_polar": false, "nearest_neighbours_Å": {"Cr–Br": 2.62, "Ca–Br": 2.8, "Rb–Br": 3.76}, "neighbours": {"Rb1": "12 Br (6 at 3.76 and 6 at 3.79 Å) [RbBr₁₂ cuboctahedron]", "Rb2": "12 Br (3 at 3.77, 6 at 3.79 and 3 at 3.87 Å) [RbBr₁₂ cuboctahedron]", "Ca": "6 Br at 2.80 Å [CaBr₆ octahedron]", "Cr": "6 Br (3 at 2.62 and 3 at 2.63 Å) [CrBr₆ octahedron]", "Br1": "2 Cr at 2.63 Å (180° apart) and 4 Rb (2 at 3.77 and 2 at 3.79 Å)", "Br2": "1 Cr at 2.62 Å, 1 Ca at 2.80 Å and 4 Rb (1 at 3.76, 2 at 3.79 and 1 at 3.87 Å)"}, "lowest_mixture_of_other_formulas": [{"formula": "RbCrBr3", "space_group": "C2/c", "share_of_atoms": 0.667, "formation_energy_eV_per_atom": -1.401, "structure_is_by_analogy": true}, {"formula": "RbCaBr3", "space_group": "Cmcm", "share_of_atoms": 0.333, "formation_energy_eV_per_atom": -2.219, "structure_is_by_analogy": true}], "energy_above_that_mixture_meV_per_atom": 41}, "structure": {"cell": {"a": 7.587, "c": 9.318}, "sites": [["Rb", "1a", 0, 0, 0], ["Rb", "2d", "1/3", "2/3", 0.3296], ["Ca", "1b", 0, 0, 0.5], ["Cr", "2d", "1/3", "2/3", 0.8433], ["Br", "3e", 0.5, 0, 0], ["Br", "6i", 0.1722, 0.8278, 0.6774]], "relaxed_in": "r²SCAN+U+rVV10 (U = 1 eV on Cr)", "before_relaxation": {"source": "a calculated one from the Alexandria database", "space_group": "P-3m1", "cell": {"a": 7.702, "c": 9.455}, "sites": [["Rb", "1a", 0, 0, 0], ["Rb", "2d", "1/3", "2/3", 0.3277], ["Ca", "1b", 0, 0, 0.5], ["Cr", "2d", "1/3", "2/3", 0.8434], ["Br", "3e", 0.5, 0, 0], ["Br", "6i", 0.1729, 0.8271, 0.6784]]}}, "notes_on_the_results": {"notes": ["The states at the Fermi level are averaged over about 0.1 eV. Its bands overlap so little that this average may be what gives it most of them, so they and the Sommerfeld coefficient are only rough.", "Through its 6 Br, Ca shares corners with 6 Cr. Through its 6 Br, Cr shares corners with 3 Ca and 3 Cr (Cr–Br–Cr 180°). That count leaves out Rb.", "The magnetic order is undecided, since the lowest states are too close to rank with confidence.", "The Cr ions lie on a symmetry axis and, by a rough count from the net moment, may have their d level partly filled, and no run started from a Jahn–Teller distortion that alternates from ion to ion. So r²SCAN+U+rVV10 could have missed a gap that needs such a distortion, or an order of the orbitals or charges.", "Occupations of the d shells' natural orbitals, out of 1 for each spin, with U = 1 eV on Cr: Cr, majority 0.99 × 3, 0.67 × 2 and minority 0.12 × 2, 0.04 × 3.", "The electrons with a U may settle in several states, and this is the lowest that a search found in this cell.", "It has no gap, as the valence and conduction bands overlap, by at least 0.04 eV.", "The crystal comes out as a metal with its U, which suits insulators: a U favours moments, and an order of charges or orbitals that would open a gap can be missed."]}, "run_times": {"relaxation_and_ground_state": ["The learned potential PET-OMat, first guess at the structure, which DFT may not use (15 atoms): 8 s on 4 vCPUs (Intel Xeon).", "r²SCAN+U+rVV10 single point, 12 runs (15 atoms, 18 k-points, spin-polarised): from 24 s to 81 s on 4 vCPUs (Intel Xeon), summing to 10 min.", "r²SCAN+U+rVV10 single point, 11 runs (spin-polarised): from 8 s (15 atoms, 144 k-points) to 62 s (30 atoms, 144 k-points) on 16 vCPUs, summing to 5.7 min.", "r²SCAN+U+rVV10 search for the lowest filling of the orbitals, 2 runs (15 atoms, 9 k-points, spin-polarised, light settings): 31 s to 4.5 min each on 4 vCPUs (Intel Xeon).", "r²SCAN+U+rVV10 relaxation (15 atoms, 100 k-points, spin-polarised, 5 steps): 24 s on 16 vCPUs (Intel Xeon).", "r²SCAN+U+rVV10 single point, 2 runs (spin-polarised, light settings): 23 s (15 atoms, 4×4×4 k-mesh) and 31 s (30 atoms, 32 k-points) on 16 vCPUs (Intel Xeon).", "r²SCAN+U+rVV10 single point with band energies, 3 runs (15 atoms, 288 k-points, spin-polarised): from 17 s (bands at 57 k-points) to 73 s (bands at 84 k-points) on 16 vCPUs, summing to 2.4 min.", "Together these used 3.5 vCPU-hours."]}}